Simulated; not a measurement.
{"formula": "Ag2CuSn", "space_group": "F-43m", "property": "Mössbauer parameters", "of": {"nucleus": "119Sn"}, "method": {"name": "r²SCAN", "program": "dft", "known_error": "In our tests its isomer shifts missed 27 measured ones by 0.12 mm/s on average, and its splittings were typically a quarter off, and too large for tin(II)."}, "notes": ["The parameters are for atoms at rest. Velocities are for the γ ray of 23.87 keV.", "The isomer shift is against CaSnO₃ or SnO₂, from the density at the nucleus by a straight line that is fitted to the measured shifts of 27 sites. How well it ranks similar crystals hasn't been tested.", "The values leave out spin–orbit coupling.", "The remaining notes are on the crystal's structure and ground state.", "r²SCAN puts grey tin, the reference for Sn, about 0.1 eV per atom too far below white tin, the metal (against the real difference in Mehl et al., arXiv:2010.07168). So a metal's formation energy can be about 0.1 eV too high for each Sn atom, as our fit to measured intermetallics also finds, with a wide scatter. That changes its energy above the hull only where elemental Sn is a competing phase."], "structure": {"cell": {"a": 6.531}, "sites": [["Ag", "4a", 0, 0, 0], ["Ag", "4c", 0.25, 0.25, 0.25], ["Cu", "4b", 0.5, 0.5, 0.5], ["Sn", "4d", 0.75, 0.75, 0.75]], "relaxed_in": "r²SCAN", "starting_structure": "a calculated one from the Open Quantum Materials Database"}, "values": {"sites": {"Sn": {"isomer_shift_mm_per_s": 1.97, "quadrupole_splitting_mm_per_s": 0}}}, "ground_state": {"method": "r²SCAN", "program": "dft", "energy_above_hull_meV_per_atom": 118, "magnetic_order": "none"}, "notes_on_the_results": {"notes": ["By Löwdin's projections, Sn's valence shell holds 1.63 s and 3.42 p electrons. These counts move charge from anions to cations, so they compare only between sites with like neighbours, and to about 0.03 electron. In a few test crystals an s electron was worth about +3.6 mm/s of shift, and a p electron −0.4."]}, "run_times": {"this_property": ["r²SCAN single point with electric field gradients, 2 runs (4 atoms): 22 s (18×18×18 k-mesh) and 46 s (24×24×24 k-mesh) on 4 vCPUs (Intel Xeon).", "r²SCAN single point (4 atoms, 15×15×15 k-mesh): 22 s on 4 vCPUs (Intel Xeon).", "Together these used 6.0 vCPU-minutes."]}}